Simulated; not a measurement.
{"formula": "MgTi2O5", "space_group": "Cmc2_1", "property": "electric field gradients and quadrupole couplings", "method": {"name": "r²SCAN", "program": "dft", "known_error": "In our tests on 74 crystals, 83 quadrupole couplings of various elements lay typically 10% from the measured ones, and within 25% four times in five, though small ones can be far off."}, "notes": ["The gradients are for atoms at rest. Vzz is the tensor's principal value of largest size. A coupling is the size of eQVzz/h, for the isotope's tabulated quadrupole moment Q (Stone, IAEA, INDC(NDS)-0833, 2021). A site's number counts its element's sites in the structure's order.", "The remaining notes are on the crystal's structure and ground state.", "In a wide-gap oxide of Ti, V, Nb, Ta, Mo or W, the gap in r²SCAN is typically 0 to 15% below the measured edge of absorption, by our tests."], "caution": "Some of these results are doubtful; see the notes after them.", "values": {"sites": {"Mg": {"Vzz_1e21_V_per_m2": -1.63, "asymmetry": 0.97, "isotope": "25Mg", "quadrupole_coupling_size_MHz": 7.82, "highest_NQR_line_MHz": 2.08}, "Ti1": {"Vzz_1e21_V_per_m2": 2.7, "asymmetry": 0.78, "Vzz_axis": "at 83° to its shortest bond (to O)", "isotope": "49Ti", "quadrupole_coupling_size_MHz": 16.1, "highest_NQR_line_MHz": 3.24}, "Ti2": {"Vzz_1e21_V_per_m2": -3.08, "asymmetry": 0.45, "Vzz_axis": "towards a neighbouring O", "isotope": "49Ti", "quadrupole_coupling_size_MHz": 18.4, "highest_NQR_line_MHz": 3.86}, "O1": {"Vzz_1e21_V_per_m2": -2.13, "asymmetry": 0.65, "isotope": "17O", "quadrupole_coupling_size_MHz": 1.32, "highest_NQR_line_MHz": 0.37}, "O2": {"Vzz_1e21_V_per_m2": -2.07, "asymmetry": 0.4, "isotope": "17O", "quadrupole_coupling_size_MHz": 1.28, "highest_NQR_line_MHz": 0.373}, "O3": {"Vzz_1e21_V_per_m2": 2.48, "asymmetry": 0.48, "isotope": "17O", "quadrupole_coupling_size_MHz": 1.54, "highest_NQR_line_MHz": 0.442}, "O4": {"Vzz_1e21_V_per_m2": -2.2, "asymmetry": 0.54, "isotope": "17O", "quadrupole_coupling_size_MHz": 1.36, "highest_NQR_line_MHz": 0.389}, "O5": {"Vzz_1e21_V_per_m2": 2.45, "asymmetry": 0.57, "isotope": "17O", "quadrupole_coupling_size_MHz": 1.52, "highest_NQR_line_MHz": 0.431}}}, "structure": {"cell": {"a": 3.742, "b": 9.848, "c": 9.85}, "sites": [["Mg", "4a", 0, 0.1438, 0], ["Ti", "4a", 0, 0.1348, 0.3787], ["Ti", "4a", 0, 0.1852, 0.6824], ["O", "4a", 0, 0.043, 0.8141], ["O", "4a", 0, 0.0482, 0.5527], ["O", "4a", 0, 0.2539, 0.1974], ["O", "4a", 0, 0.2935, 0.5129], ["O", "4a", 0, 0.3186, 0.8549]], "relaxed_in": "r²SCAN", "starting_structure": "a calculated one from the Materials Project"}, "ground_state": {"method": "r²SCAN", "program": "dft", "energy_above_hull_meV_per_atom": 23, "magnetic_order": "none"}, "notes_on_the_results": {"notes": ["Where the asymmetry is near 1, Vzz's sign and axis say little.", "The remaining notes are on the crystal's structure and ground state.", "The crystal lies 23 meV per atom above another structure of this formula, one from the Materials Project in space group Cmcm."]}, "run_times": {"this_property": ["r²SCAN single point with electric field gradients (16 atoms, 240 k-points): 22 s on 4 vCPUs (AMD EPYC)."]}}